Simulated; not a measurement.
{"formula": "Ni5Pt7", "space_group": "Cmmm", "property": "Bader charges", "method": {"name": "r²SCAN, with Bader's analysis of the density", "program": "our DFT code", "known_error": "In our tests on over 100 crystals, our DFT code's and VASP's mean charges of an element differed by 0.01 e in the median, and by about 0.3 e at most, in perchlorates, where our DFT code's match a calculation with all the electrons."}, "notes": ["Sites are numbered by element in the order of the structure's list, and are given only where an element's atoms differ by 0.05 e or more.", "A Bader charge is not an oxidation state: in a salt it's usually smaller, and in an alloy it also counts how the atoms share the space.", "Our own script averages the atoms' charges, and gives any maximum of the density on a bond between two like atoms of a non-metal or metalloid to those atoms.", "Electrons between the atoms, as in an electride, count as an atom's unless the density has a maximum there.", "The values leave out spin–orbit coupling.", "The remaining notes are on the crystal's structure and ground state.", "r²SCAN can give a metal moments that are too large, or that the real one lacks, and can choose the wrong order."], "structure": {"cell": {"a": 5.395, "b": 16.004, "c": 3.782}, "sites": [["Ni", "2a", 0, 0, 0], ["Ni", "4f", 0.25, 0.25, 0.5], ["Ni", "4i", 0, 0.1652, 0], ["Pt", "2b", 0.5, 0, 0], ["Pt", "4i", 0, 0.3217, 0], ["Pt", "8q", 0.2428, 0.0877, 0.5]], "relaxed_in": "r²SCAN", "starting_structure": "a calculated one from the Alexandria database"}, "values": {"mean_charges_e": {"Ni": 0.41, "Pt": -0.29}, "charges_of_unlike_sites_e": {"Ni1": 0.45, "Ni2": 0.38, "Ni3": 0.42, "Pt1": -0.11, "Pt2": -0.41, "Pt3": -0.28}, "mean_basin_volumes_Å3": {"Ni": 10.2, "Pt": 16.0}}, "ground_state": {"method": "r²SCAN", "program": "our DFT code", "energy_above_hull_meV_per_atom": 48, "magnetic_order": "ferromagnetic"}, "run_times": {"this_property": ["Our DFT code, r²SCAN single point with Bader charges (12 atoms, 486 k-points, spin-polarised): 66 s on 16 vCPUs (AMD EPYC)."]}}